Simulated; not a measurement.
{"formula": "Fe2V(PO4)3", "space_group": "C2/c", "property": "magnetic ground state among collinear orders", "method": {"name": "r²SCAN+U (U = 2.5 eV on Fe and 1 eV on V)", "program": "dft", "known_error": "On oxides and halides with a U in our tests, it told rightly whether a magnet has a net moment or is an antiferromagnet in 158 of 184, missed measured ordered moments by 0.3 μB on average, and gave an order to 10 of 11 that really have none. Its competing phases and elements may have used any of our builds. Put on one zero, their energies agreed within 0.13 meV per atom in nine of ten, but about one magnetic run in fifty ended in another state."}, "notes": ["The moments are spins alone, and a site's is that within a sphere whose radius is about 0.4 of its atom's shortest bond.", "A label such as O6 counts that element's sites, in the structure's order.", "The crystal's structure is within 0.1 Å of space group R-3c.", "In our tests on oxides, the gap in r²SCAN with a U missed measured ones by 0.5 eV on average, and was about as often too wide as too narrow.", "With a U, an order of the d orbitals can distort a crystal far more than it really does."], "caution": "Some of these results are doubtful; see the notes after them.", "values": {"magnetic_order": "antiferromagnetic", "kind_of_order_is_decided_in_this_method": false, "net_moment_μB_per_formula_unit": 0.0, "site_moments_μB": {"Fe": [3.97, -3.97], "V": [1.6, -1.6], "O6": [0.04, -0.04], "O3": [0.05, -0.05], "O5": [0.05, -0.05], "O4": [0.09, -0.09], "O1": [0.09, -0.09], "O2": [0.09, -0.09]}, "list_of_orders": [{"order": "the ground state's order (spins opposed in all of the Fe–V pairs at 2.96 Å, all of the Fe–Fe pairs at 4.16 Å and all of the V–V pairs at 5.94 Å)", "energy_meV_per_magnetic_atom": -17.2}, {"order": "spins opposed in half of the Fe–V pairs at 2.96 Å, all of the Fe–Fe pairs at 4.16 Å and none of the V–V pairs at 5.94 Å", "energy_meV_per_magnetic_atom": -16.9}, {"order": "spins opposed in none of the Fe–V pairs at 2.96 Å, all of the Fe–Fe pairs at 4.16 Å and all of the V–V pairs at 5.94 Å", "energy_meV_per_magnetic_atom": -15.9}, {"order": "Fe opposed to V (spins opposed in all of the Fe–V pairs at 2.96 Å, none of the Fe–Fe pairs at 4.16 Å and none of the V–V pairs at 5.94 Å)", "energy_meV_per_magnetic_atom": -4.1}, {"order": "parallel spins", "energy_meV_per_magnetic_atom": 0}]}, "structure": {"cell": {"a": 14.229, "b": 8.574, "c": 8.395, "beta": 123.54}, "sites": [["Fe", "8f", 0.1046, 0.25, 0.1485], ["V", "4c", 0.25, 0.25, 0], ["P", "4e", 0, 0.548, 0.25], ["P", "8f", 0.1499, 0.1002, 0.5477], ["O", "8f", 0.0343, 0.1405, 0.5032], ["O", "8f", 0.0553, 0.4491, 0.1752], ["O", "8f", 0.0955, 0.3438, 0.9043], ["O", "8f", 0.165, 0.1576, 0.393], ["O", "8f", 0.1747, 0.079, 0.0621], ["O", "8f", 0.2341, 0.1702, 0.7491]], "relaxed_in": "r²SCAN+U (U = 2.5 eV on Fe and 1 eV on V)", "starting_structure": "a calculated one from the Materials Project"}, "ground_state": {"method": "r²SCAN+U", "program": "dft", "energy_above_hull_meV_per_atom": 37}, "notes_on_the_results": {"notes": ["By their coarse meshes of k-points, the list's energies can be several meV off.", "The crystal's relaxation began in space group R-3c with 36 atoms in the primitive cell, and didn't keep that symmetry.", "The magnetic order is undecided, since the lowest states are too close to rank with confidence. One of them has a net moment of 2.0 μB per formula unit, and the values are for another. Spins are opposed in all of the Fe–V pairs at 2.95 Å and in all of the Fe–Fe pairs at 4.17 Å. The spins form alternating (1 1 −2) layers, 1.8 Å apart.", "This is the lowest state found from 20 collinear starts. The list's distances and energies, per Fe or V atom, are from rougher runs with fewer k-points, on the structure relaxed from parallel spins. With the two compared states relaxed and with the full k-points, this state lies 17.6 meV per Fe or V atom below parallel spins. The gap depends on the order: in r²SCAN+U and on the same k-points, another state, with a net moment of 2.0 μB per formula unit, has a gap that is 0.17 eV narrower. The list leaves out further states, from −13.4 up.", "The electrons with a U may settle in several states, and this is the lowest that a search found in this cell. The orbitals with a U have less symmetry than the starting structure, and the atoms were free to follow. A run that starts from free atoms' orbitals, with high parallel spins, ends instead in a metal. That lies 21 meV per atom above the lowest state that a search of the orbitals finds, with both on a starting guess that a learned potential had relaxed and DFT hadn't."]}}